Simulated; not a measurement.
{"defect": "a dangling bond on As, backed by one As, one Ga and one In", "passivant": "S", "place": "0.9 Å into the In₀.₅Ga₀.₅As from interface 1, the upper As-terminated (001) face of In₀.₅Ga₀.₅As under Al₂O₃", "stack": "Al₂O₃ on As-terminated In₀.₅Ga₀.₅As(001)", "series": ["one dangling bond's passivants (at H105, a dangling bond on As, backed by one As, one Ga and one In) in a stack of Al₂O₃ on As-terminated In₀.₅Ga₀.₅As(001), by the passivant", "S on the dangling bonds in a stack of Al₂O₃ on As-terminated In₀.₅Ga₀.₅As(001)"], "model": "The clean cell has 247 atoms and is 11.8 × 11.7 Å in the plane. It repeats 20 Å of In₀.₅Ga₀.₅As and 12 Å of amorphous Al₂O₃, with no vacuum. The cell is a periodic stack of 20 Å of In₀.₅Ga₀.₅As(001), at its own r²SCAN lattice in the plane, and 12 Å of amorphous Al₂O₃, of about 3.2 g/cm³. The alloy is ordered, with In and Ga in alternate planes that are normal to the interface. The channel's two faces have 13 As–Al and 4 As–H bonds, and 4 As–As between their own atoms. The film has just enough oxygen to close every shell. The learned potentials NEP89 and PET-MAD melted the film and cooled it over about 110 ps, with restraints that kept the faces' chosen bonds, the layers and a small dipole, and kept it from crystallising. It was chosen from several such quenches for a clean gap and a weak field in the channel, in r²SCAN. r²SCAN made and undid 12 defects in it, to let it settle, and relaxed its atoms and its period. A real interface has many local structures, and this is only one model. Its faces' As was allowed to bond to the film's metal but not to O, which sets a large dipole. Seven As atoms there are threefold. In HSE06 the film's bands, and probably its defects' levels with them, lie 1.7 eV lower against the channel than on a cation-terminated (001) face, and the barrier for electrons is 1.1 eV in place of 2.8. Measured barriers are nearer the latter.", "method": "Plane-wave PAW DFT in our DFT code, with waves that fade out about a cutoff of 510 eV and end at 561, the one k-point (¼, ¼, ¼) and 0.01 eV of Gaussian smearing. The meta-GGA r²SCAN and the screened hybrid HSE06 each relaxed all the atoms, at a fixed lattice. The learned potential PET-MAD, which knows no charge, relaxed 8 starts of the bare defect and 86 with the passivant, and proposed their forms. Rough neutral single points, and then the relaxed states' orbitals, suggested which charges could be stable with the Fermi level between about -1.6 and 1.4 eV on HSE06's scale below. No charge past ±4 was tried, nor past ±2 in a cell that differs from the clean one only by an O atom or an added H. r²SCAN relaxed the likeliest forms, and any that were built by rule, with the charge +1, 0 or −1 when bare and +1, 0 or −1 with the passivant. In each charge that the passivated one held, it also relaxed any new form among the lowest two that another learned potential found from those forms and 32 or more distortions. For the passivated defect that search had two rounds, whose starts and forms are counted together, repeats included. The second had more and other distortions, and handed up to twice as many forms to r²SCAN. HSE06 relaxed the lowest of them, and further starts. Each charge's lowest state was then solved again with a free spin and a search for lower electronic states. A charge counts only if it stays at the defect, and its periodic images are removed by this study's own solution of Komsa and Pasquarello's model for layered dielectrics. The single points are only of the charges that HSE06 holds. So small a cell can't show a shallow level. A layer's band edges are calculated apart, in the same functional on a k-mesh, and lined up by the potential at its inner atoms. They are the bulk material's, and lack a thin layer's confinement, though a monolayer's are those of the lone sheet. A crystal's have r²SCAN's shift from spin–orbit coupling, which nothing else has, and a glass's lie in the tails of its bands. No energy has vibrations or temperature.", "known_errors": "Against 10 measured activation energies of H₂'s reaction with dangling bonds and of the H's loss, with zero-point terms, HSE06 was 0.35 eV off on average (16% of their size). That missed our marks, but beat predicting no change between like cases. The others' mean misses were: HISS 0.36 eV (17%), r²SCAN 0.39 eV (18%). At the Si and Ge of a channel, its barriers counted from H₂ in the gas were on average 0.33 eV too low (21%), and its energies to free an H atom 0.48 eV too high (18%). Some of the measured barriers count from H₂ dissolved in the oxide, which could move that first error by 0.1 eV (6%) either way. Those are all in Si, SiGe, SiC or SiO₂, and no other material's, passivant's or step's energy was checked. r²SCAN's anharmonic X–H stretches were on average 2.6% from 12 measured ones, some of them on free surfaces. That failed our check, as it did no better between like cases than predicting no change. Against 10 measured levels of dangling bonds at Si and SiC under SiO₂, HSE06 was 0.58 eV off on average (28% of the gap). That failed our check, as it did no better between like cases than predicting no change. On Si its +1/0 levels were on average 0.31 eV too low (28%), and its 0/−1 levels 0.13 eV too high (12%). On SiC those of a C adatom over a second-layer C, which may not be the measured centre, were 2.01 eV too high (62%). Against 46 measured levels of main-group defects in bulk crystals, placed in the middle of such stacks' channels, HSE06 gave a value for 43, and was 0.13 eV off on average (7% of the gap). That missed our marks, but beat predicting no change between like cases. Against 24 measured levels of transition metals placed likewise, HSE06 was 0.18 eV off on average (13% of the gap). That passed our check. Against 9 measured levels in insulators, which are less surely assigned, HSE06 gave a value for 7, and was 0.54 eV off on average (8% of the insulator's calculated gap), mostly too low. That missed our marks, but beat predicting no change between like cases. Against 36 measured valence offsets at insulators, HSE06 was 0.73 eV off on average (36% of their size), mostly too low. That missed our marks, but beat predicting no change between like cases. HSE06's isotropic hyperfine couplings were a median of 22% from 9 measured ones. That missed our marks, but beat predicting no change between like cases. This stack's HSE06 barrier for holes from In₀.₅Ga₀.₅As into amorphous Al₂O₃, as a mean over its interfaces, is 1.17 eV (44%) over one laboratory's measurement. This stack's HSE06 barrier for electrons from the valence edge of In₀.₅Ga₀.₅As into amorphous Al₂O₃, as a mean over its interfaces, is 1.76 eV (52%) under the median of 2 laboratories' measurements. A 4×4 k-mesh moved r²SCAN's formation energies of seven defects by up to 0.03 eV (about 1%) in a stack on Si that is 12 Å wide, and a Si vacancy's by 0.18 eV (about 5%) in one of 11 Å. The search for forms had one round unless the method says two, and it can miss a lower one, above all in a glass. After one round, a harder search put some charge over 0.1 eV lower in r²SCAN in 18 of 70 random defects, by 0.55 eV on average (19% of those formation energies) and up to 1.3. After two, a third round did so in 8 of 50 others, by 0.47 eV on average (23% of those formation energies) and up to 1.0. A state with fewer than two unpaired electrons had our DFT code's light search for lower electronic states, and its standard one lowered none of 180 such states. In 139 defects, VASP's r²SCAN levels on the same structures differed by 0.02 eV on average (0.8% of the first layer's HSE06 gap). In 73 cases drawn at random, a wider search from another seed found a passivated form over 0.1 eV lower in r²SCAN for 21, by up to 3.44 eV (74% of its binding energy). In 69 cases, VASP's r²SCAN binding energy on the same structures differed by 0.03 eV on average (0.5%).", "notes": ["The stack was built round an H atom at this site, so a larger passivant may have less room than one that was there as the insulator grew.", "In each charge the search preferred forms in which the passivant stays as a cap on that atom. One with other bonds can be lower.", "In HSE06 the passivant isn't only a cap, as it also bonds to other atoms: in charge +1 and 0, In91 and Ga92; in charge −1, Al135 and Al200. Such a charge's energies aren't those of one bond.", "At a level outside the gap of In₀.₅Ga₀.₅As, one of the two charges would in time give its carrier to those bands. It stays at the defect here, since this thin cell's gap is wider or its own atoms hold it.", "Bare: In r²SCAN the search found a lower electronic state for charge +1, whose energy is given without a relaxation of its own.", "With the passivant: In HSE06 these atoms have left their sites in the clean stack, by up to 1.8 Å: in charge +1 and 0, As99. The energies and levels of such a charge include that rearrangement.", "With the passivant: In charge +1 and 0 the atoms ended in different forms in HSE06 and r²SCAN, so part of their difference is one of structure."], "conventions": "Edges, levels and orbitals count from each functional's own valence edge of In₀.₅Ga₀.₅As, where that layer comes nearest to the bare defect. A built-in field makes that edge vary with depth, which moves any energy that changes the charge. A binding energy is what it takes to remove the passivant, and a reaction energy is negative where passivation gives energy off. A solid element has its r²SCAN structure, a dense k-mesh, and no spin unless it's Cr, Mn, Fe, Co or Ni. An energy at an edge or at mid-gap has the Fermi level there in In₀.₅Ga₀.₅As, and each defect in its lowest held charge. Atoms keep their numbers in the clean stack, added ones follow those, and z runs across the layers. Each near atom is at its periodic image nearest the defect, so a bond may cross the cell's edge. An IAO charge is an atom's charge in our DFT code's intrinsic atomic orbitals.", "band_edges_eV": {"HSE06": {"In₀.₅Ga₀.₅As": {"valence": 0.0, "conduction": 0.52}, "amorphous Al₂O₃": {"valence": -4.07, "conduction": 1.37}}, "HISS": {"In₀.₅Ga₀.₅As": {"valence": 0.0, "conduction": 0.84}, "amorphous Al₂O₃": {"valence": -4.67, "conduction": 1.84}}, "TASK": {"In₀.₅Ga₀.₅As": {"valence": 0.0, "conduction": 0.83}, "amorphous Al₂O₃": {"valence": -3.77, "conduction": 2.35}}, "r²SCAN": {"In₀.₅Ga₀.₅As": {"valence": 0.0, "conduction": 0.19}, "amorphous Al₂O₃": {"valence": -3.41, "conduction": 0.96}}, "G₀W₀ from HSE06, in the bulk crystal, on HSE06's scale, with no like correction to the defect's levels": {"known_error": "G₀W₀'s edges aren't shown to be better than the hybrids'. It has no vertex terms or vibrations, its gap of Si is 1.41 eV, or 26% over the 1.12 measured at room temperature, and a start from r²SCAN made seven crystals' gaps 6 to 15% narrower.", "In₀.₅Ga₀.₅As": {"valence": -0.53, "conduction": 0.14}}}, "binding_energy_eV": {"against a free S atom": {"with both in charge +1": {"HSE06": 3.53, "HISS": 3.5, "r²SCAN": 3.72}, "with both in charge −1": {"HSE06": 3.81, "HISS": 3.79, "r²SCAN": 3.94}, "at the valence edge": {"HISS": 3.46, "r²SCAN": 3.94}, "at mid-gap": {"HSE06": 3.81, "HISS": 3.79, "r²SCAN": 3.94}, "at the conduction edge": {"HSE06": 3.81, "HISS": 3.79, "r²SCAN": 3.94}}}, "reaction_energy_at_mid-gap_eV": {"exchanging atoms with orthorhombic S₈": {"HSE06": -0.96}}, "effect on the gap of In₀.₅Ga₀.₅As": {"bare, it has a deep level in the gap; with the passivant, it has the charge −1 across the gap, as a fixed charge or an ionised acceptor": ["HSE06", "HISS", "TASK"], "bare, it has the charge −1 across the gap, as a fixed charge or an ionised acceptor; with the passivant, it has the charge −1 across the gap, as a fixed charge or an ionised acceptor": ["r²SCAN"]}, "lowest_held_charges_as_the_Fermi_level_rises_through_that_gap": {"bare": {"HSE06": ["0", "−1"], "HISS": ["0", "−1"], "TASK": ["0", "−1"], "r²SCAN": ["−1"]}, "passivated": {"HSE06": ["−1"], "HISS": ["−1"], "TASK": ["−1"], "r²SCAN": ["−1"]}}, "charge_transition_levels_eV": {"passivated": {"+1/0, which are never the lowest together in HSE06": {"HSE06": -0.09, "HISS": -0.07, "TASK": -0.3, "r²SCAN": -0.19}, "+1/−1": {"HSE06": -0.23, "HISS": -0.11, "TASK": -0.38, "r²SCAN": -0.36}, "0/−1, which are never the lowest together in HSE06": {"HSE06": -0.38}}}, "agreement_of_the_functionals": {"spread_of_the_binding_energy_at_mid-gap": "0.15 eV, or 4% of HSE06's binding energy", "all_give_the_reaction_with_the_elements_one_sign": true}, "bare_at_mid-gap_in_HSE06": [{"charge": "−1", "net_spin_moment_mu_B": 0, "atoms": [{"atom": "As99", "bonds_angstrom": {"Ga92": 2.514, "As104": 2.521, "In91": 2.601}, "bond_angles_degrees": [96.7, 101.8, 112.6], "iao_charge": -0.21, "iao_charge_in_the_clean_stack": 0.06}], "largest_move_of_a_host_atom_angstrom": {"within 5 Å": 0.51, "beyond": 0.11}, "included_correction_for_periodic_images_eV": 0.05}], "passivated_in_HSE06": [{"charge": "+1", "net_spin_moment_mu_B": 0, "atoms": [{"atom": "S248", "bonds_angstrom": {"As99": 2.263, "Ga92": 2.485, "In91": 2.585}, "bond_angles_degrees": [106.6, 112.8, 119.4], "iao_charge": -0.23}, {"atom": "As99", "bonds_angstrom": {"S248": 2.263, "As104": 2.298}, "bond_angles_degrees": [116.8], "iao_charge": 0.28, "iao_charge_in_the_clean_stack": 0.06}, {"atom": "In89", "bonds_angstrom": {"As97": 2.598, "As83": 2.648, "As86": 2.667}, "bond_angles_degrees": [90.8, 107.2, 132.1], "iao_charge": 0.25, "iao_charge_in_the_clean_stack": 0.23}, {"atom": "As104", "bonds_angstrom": {"As99": 2.298, "Ga96": 2.431}, "bond_angles_degrees": [131.1], "iao_charge": 0.02, "iao_charge_in_the_clean_stack": -0.13}, {"atom": "In91", "bonds_angstrom": {"S248": 2.585, "As88": 2.605, "As102": 2.649, "As81": 2.672}, "bond_angles_degrees": [104.9, 105.6, 109.9, 110.7, 111.7, 113.7], "iao_charge": 0.33, "iao_charge_in_the_clean_stack": 0.24}, {"atom": "Ga92", "bonds_angstrom": {"As84": 2.447, "As83": 2.457, "S248": 2.485, "As100": 2.488}, "bond_angles_degrees": [96.6, 104.2, 105.8, 107.7, 113.3, 127.0], "iao_charge": 0.14, "iao_charge_in_the_clean_stack": 0.08}, {"atom": "Al184", "bonds_angstrom": {"O215": 1.726, "O187": 1.75, "O172": 1.784, "O221": 1.845}, "bond_angles_degrees": [88.4, 89.5, 96.2, 108.8, 128.6, 133.1], "iao_charge": 1.37, "iao_charge_in_the_clean_stack": 1.35}, {"atom": "O214", "bonds_angstrom": {"Al179": 1.801, "Al135": 1.861, "Al113": 1.891}, "bond_angles_degrees": [101.8, 116.5, 122.8], "iao_charge": -0.89, "iao_charge_in_the_clean_stack": -0.86}], "new_bonds_angstrom": {"In91–S248": 2.59, "Ga92–S248": 2.49, "As99–S248": 2.26}, "broken_bonds_angstrom": {"In89–As104": 3.3, "In91–As99": 4.04, "Ga92–As99": 3.81, "Al184–O214": 2.55}, "largest_move_of_a_host_atom_angstrom": {"within 5 Å": 1.83, "beyond": 0.24}, "localised_orbitals": [{"eV": 0.37, "spin": "both", "filling": 0.0, "share_on_the_near_atoms": 0.76, "largest_shares": {"As99": 0.29, "As104": 0.28, "S248": 0.05}}], "included_correction_for_periodic_images_eV": 0.01}, {"charge": "0", "net_spin_moment_mu_B": 1, "atoms": [{"atom": "S248", "bonds_angstrom": {"As99": 2.257, "Ga92": 2.443, "In91": 2.555}, "bond_angles_degrees": [106.9, 109.2, 120.6], "iao_charge": -0.22}, {"atom": "As99", "bonds_angstrom": {"S248": 2.257, "As104": 2.409}, "bond_angles_degrees": [117.5], "iao_charge": 0.16, "iao_charge_in_the_clean_stack": 0.06}, {"atom": "In91", "bonds_angstrom": {"S248": 2.555, "As88": 2.606, "As102": 2.647, "As81": 2.664}, "bond_angles_degrees": [101.2, 108.7, 108.9, 110.5, 112.6, 114.7], "iao_charge": 0.33, "iao_charge_in_the_clean_stack": 0.24}, {"atom": "Ga92", "bonds_angstrom": {"S248": 2.443, "As84": 2.454, "As83": 2.461, "As100": 2.501}, "bond_angles_degrees": [101.0, 103.6, 103.8, 105.0, 114.7, 125.9], "iao_charge": 0.14, "iao_charge_in_the_clean_stack": 0.08}, {"atom": "Al155", "bonds_angstrom": {"O226": 1.744, "O243": 1.769, "O174": 1.784, "O139": 1.837}, "bond_angles_degrees": [89.7, 104.5, 107.7, 113.6, 114.5, 126.0], "iao_charge": 1.38, "iao_charge_in_the_clean_stack": 1.34}, {"atom": "O164", "bonds_angstrom": {"Al192": 1.686, "Al235": 1.688}, "bond_angles_degrees": [123.4], "iao_charge": -0.95, "iao_charge_in_the_clean_stack": -0.92}, {"atom": "Al184", "bonds_angstrom": {"O215": 1.723, "O187": 1.75, "O172": 1.778, "O221": 1.835}, "bond_angles_degrees": [88.6, 89.5, 96.4, 110.2, 128.5, 132.4], "iao_charge": 1.38, "iao_charge_in_the_clean_stack": 1.35}, {"atom": "O214", "bonds_angstrom": {"Al179": 1.795, "Al135": 1.858, "Al113": 1.894}, "bond_angles_degrees": [102.1, 117.6, 122.7], "iao_charge": -0.89, "iao_charge_in_the_clean_stack": -0.86}], "new_bonds_angstrom": {"In91–S248": 2.55, "Ga92–S248": 2.44, "As99–S248": 2.26, "Al166–O209": 2.2}, "broken_bonds_angstrom": {"In91–As99": 3.87, "Ga92–As99": 3.83, "Al155–O164": 2.98, "Al184–O214": 2.63}, "largest_move_of_a_host_atom_angstrom": {"within 5 Å": 1.71, "beyond": 0.55}, "hirshfeld_spins": {"As99": 0.59}, "hyperfine_couplings_MHz": [{"atom": "In89", "isotope": "In-115", "isotropic": 396.2, "principal_values": [380.1, 390.9, 417.7]}, {"atom": "As99", "isotope": "As-75", "isotropic": -54.7, "principal_values": [-277.7, -269.9, 383.4]}, {"atom": "As86", "isotope": "As-75", "isotropic": 74.1, "principal_values": [61.0, 61.7, 99.6]}, {"atom": "As104", "isotope": "As-75", "isotropic": -11.1, "principal_values": [-48.9, -32.4, 48.1]}], "localised_orbitals": [{"eV": 0.86, "spin": "down", "filling": 0.0, "share_on_the_near_atoms": 0.76}], "included_correction_for_periodic_images_eV": 0.0}, {"charge": "−1", "net_spin_moment_mu_B": 0, "atoms": [{"atom": "S248", "bonds_angstrom": {"As99": 2.27, "Al135": 2.294, "Al200": 2.538}, "bond_angles_degrees": [62.0, 116.3, 132.7], "iao_charge": -0.3}, {"atom": "As99", "bonds_angstrom": {"S248": 2.27, "As104": 2.536, "Ga92": 2.57, "In91": 2.623}, "bond_angles_degrees": [85.1, 101.6, 107.5, 115.9, 119.7, 126.2], "iao_charge_in_the_clean_stack": 0.06}, {"atom": "Al135", "bonds_angstrom": {"O153": 1.784, "O128": 1.852, "S248": 2.294, "As98": 2.349}, "bond_angles_degrees": [86.5, 91.7, 93.5, 102.7, 129.4, 136.3], "iao_charge": 0.86, "iao_charge_in_the_clean_stack": 0.97}, {"atom": "O214", "bonds_angstrom": {"Al184": 1.809, "Al113": 1.83, "Al179": 1.841}, "bond_angles_degrees": [113.9, 116.8, 125.9], "iao_charge": -0.89, "iao_charge_in_the_clean_stack": -0.86}, {"atom": "O172", "bonds_angstrom": {"Al184": 1.745, "Al213": 1.762, "Al109": 1.882}, "bond_angles_degrees": [100.0, 111.0, 146.3], "iao_charge": -0.91, "iao_charge_in_the_clean_stack": -0.88}, {"atom": "Al179", "bonds_angstrom": {"O201": 1.706, "O148": 1.831, "O214": 1.841, "As98": 2.607}, "bond_angles_degrees": [95.9, 102.3, 105.8, 108.9, 122.3, 123.4], "iao_charge": 1.16, "iao_charge_in_the_clean_stack": 1.3}, {"atom": "Al184", "bonds_angstrom": {"O172": 1.745, "O215": 1.76, "O187": 1.793, "O214": 1.809}, "bond_angles_degrees": [90.3, 94.7, 110.5, 117.3, 119.4, 126.9], "iao_charge": 1.37, "iao_charge_in_the_clean_stack": 1.35}, {"atom": "O221", "bonds_angstrom": {"Al129": 1.745, "Al194": 1.848, "Al109": 1.906}, "bond_angles_degrees": [110.5, 116.6, 117.5], "iao_charge": -0.9, "iao_charge_in_the_clean_stack": -0.86}], "new_bonds_angstrom": {"As98–Al179": 2.61, "As99–S248": 2.27, "Al118–O183": 2.24, "Al135–S248": 2.29, "Al200–S248": 2.54, "O206–Al234": 2.11, "O219–Al236": 2.07}, "broken_bonds_angstrom": {"Al135–O214": 3.31, "O172–Al179": 2.86, "Al184–O221": 2.59}, "largest_move_of_a_host_atom_angstrom": {"within 5 Å": 1.12, "beyond": 0.82}, "included_correction_for_periodic_images_eV": -0.02, "near_atoms_angstrom": {"As99": [0.24, -0.36, -0.97], "As104": [-1.67, 1.12, -0.21], "S248": [1.71, -0.98, 0.64], "Ga92": [2.28, 0.7, -2.12], "In91": [-1.04, -2.51, -1.75], "In89": [-0.69, 3.23, -1.55], "Al200": [1.43, -2.19, 2.85], "O229": [-0.29, -1.75, 3.51], "Al135": [2.25, -3.21, 0.72], "O153": [0.73, -3.6, 1.58], "O217": [-1.01, 3.81], "O170": [1.97, -0.61, 3.52], "As83": [0.78, 2.09, -3.46], "As100": [3.97, 1.44, -0.44], "O191": [-3.75, -0.59, 2.24], "Al185": [0.38, -0.34, 4.41], "Al210": [-2.69, 0.14, 3.53], "O222": [0.41, 3.37, 3.13], "O247": [-2.89, 3.3, 1.57], "O128": [3.16, -2.82, 2.28], "Al190": [-0.07, 2.22, 4.29], "As84": [3.44, -1.14, -3.3], "Al113": [0.89, 4.56, 1.96], "O215": [1.35, -3.43, 4.21], "As98": [3.73, -4.64, -0.41], "O201": [4.04, 4.02, 1.8], "O214": [2.08, 5.8, 2.58], "Al184": [1.98, -5.07, 4.16], "Al179": [3.74, 5.7, 1.79], "O187": [0.57, -5.65, 5.11], "O148": [5.24, -5.27, 2.5], "O172": [3.67, -5.3, 4.55], "Al213": [5.32, -4.76, 4.26], "O221": [2.53, -4.78, 6.67], "Al129": [2.98, -3.47, 7.74], "Al194": [0.91, -5.61, 7.02], "Al109": [3.87, 5.67, 6.25]}}], "higher_forms_with_the_passivant": {"charge +1": {"r²SCAN": [{"eV_higher": 0.03, "net_spin_moment_mu_B": 0, "new_bonds_angstrom": {"In91–S248": 2.59, "Ga92–S248": 2.48, "As99–S248": 2.28}, "broken_bonds_angstrom": {"In89–As104": 3.24, "In91–As99": 4.04, "Ga92–As99": 3.82, "Al184–O214": 2.56}}]}, "charge 0": {"HSE06": [{"eV_higher": 0.05, "net_spin_moment_mu_B": 1, "new_bonds_angstrom": {"In91–S248": 2.57, "Ga92–S248": 2.44, "As99–S248": 2.29}, "broken_bonds_angstrom": {"In91–As99": 3.3, "Ga92–As99": 4.22}}, {"eV_higher": 0.13, "net_spin_moment_mu_B": 1, "new_bonds_angstrom": {"Ga92–S248": 2.3, "As99–S248": 2.21}, "broken_bonds_angstrom": {"Ga92–As99": 3.86}}], "r²SCAN": [{"eV_higher": 0.1, "net_spin_moment_mu_B": 1, "new_bonds_angstrom": {"Ga92–S248": 2.31, "As99–S248": 2.22}, "broken_bonds_angstrom": {"Ga92–As99": 3.88}}, {"eV_higher": 0.42, "net_spin_moment_mu_B": 1, "new_bonds_angstrom": {"In91–S248": 2.56, "As99–S248": 2.24, "Al200–S248": 2.6}, "broken_bonds_angstrom": {"In91–As99": 3.81}}]}, "charge −1": {"r²SCAN": [{"net_spin_moment_mu_B": 0, "new_bonds_angstrom": {"As99–S248": 2.28, "Al135–S248": 2.31, "Al200–S248": 2.54, "O206–Al234": 2.21}, "broken_bonds_angstrom": {"Al135–O214": 3.32}}, {"eV_higher": 0.55, "net_spin_moment_mu_B": 0, "new_bonds_angstrom": {"As99–S248": 2.19, "Al200–S248": 2.35}}, {"eV_higher": 0.63, "net_spin_moment_mu_B": 0, "new_bonds_angstrom": {"Ga92–S248": 2.45, "As99–S248": 2.36, "Al135–S248": 2.37}, "broken_bonds_angstrom": {"Ga92–As99": 4.05, "Al135–O214": 3.52}}, {"net_spin_moment_mu_B": 0, "new_bonds_angstrom": {"Ga92–S248": 2.31, "As99–S248": 2.23}, "broken_bonds_angstrom": {"Ga92–As99": 3.92}}, {"eV_higher": 0.84, "net_spin_moment_mu_B": 0, "new_bonds_angstrom": {"In91–S248": 2.53, "Ga92–S248": 2.45, "As99–S248": 2.34}, "broken_bonds_angstrom": {"In91–As99": 3.88, "Ga92–As99": 4.02}}]}}, "run_times": ["r²SCAN relaxation in our DFT code, 6 runs (246 to 247 atoms): 70 to 496 s each on 16 vCPUs (AMD EPYC).", "search of the defect's forms with the learned potential PET-MAD, 3 runs (246 to 247 atoms): 125 to 559 s each on 16 vCPUs (AMD EPYC).", "r²SCAN single point with a search for lower states in our DFT code (247 atoms): 108 s on 32 vCPUs (AMD EPYC).", "r²SCAN rough single points on the proposed forms in our DFT code, 6 runs (246 to 247 atoms): 52 to 390 s each on 16 vCPUs (AMD EPYC, AMD EPYC 9755, Intel Xeon, Intel Xeon 6975P-C).", "r²SCAN single point with a search for lower states in our DFT code, 5 runs (246 to 247 atoms): 15 to 37 s each on one H100.", "r²SCAN single point with a search for lower states in our DFT code, 2 runs (246 atoms): 21 s each on one H200.", "HSE06 relaxation in our DFT code (247 atoms): 280 s on 32 vCPUs (AMD EPYC).", "HSE06 single point with a search for lower states in our DFT code, 4 runs (246 to 247 atoms): 54 to 70 s each on one H200.", "HSE06 relaxation in our DFT code, 3 runs (246 atoms): 25 to 45 s each on one H200.", "HISS single point with a search for lower states in our DFT code, 3 runs (246 to 247 atoms): 81 to 253 s each on one H200.", "HISS single point with a search for lower states in our DFT code, 4 runs (246 to 247 atoms): 72 to 79 s each on one H100.", "TASK single point with a search for lower states in our DFT code, 4 runs (246 to 247 atoms): 102 to 271 s each on 32 vCPUs (AMD EPYC).", "r²SCAN relaxation in our DFT code, 27 runs (247 atoms): 16 to 46 s each on one H100.", "relaxations with a learned potential, and not DFT, 6 runs (247 atoms): 8 to 14 s each on one shared H100.", "HSE06 relaxation in our DFT code, 7 runs (247 atoms): 24 to 72 s each on one H100.", "HSE06 single point with a search for lower states in our DFT code, 3 runs (247 atoms): 54 to 59 s each on one H100.", "TASK single point with a search for lower states in our DFT code, 3 runs (247 atoms): 16 to 21 s each on one H100."]}